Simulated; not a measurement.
{"material": "amorphous Dy₂Si₂O₇ on GaN", "family": "amorphous insulators on GaN and silicon carbide", "design": {"channel": "GaN", "host": "Dy", "guest": "Si", "share": 0.5, "nitrogen": 0}, "what": "one cell of amorphous Dy₂Si₂O₇", "formula": "Dy20O70Si20", "method": "Quenched from the melt with the learned potential PET-MAD, which also gave the vibrations, and relaxed with its cell in r²SCAN (our DFT code). The gap with vibrations is from one snapshot, so its difference from the gap at rest is noisy. A gap is at Γ. It passes over one filled level for every 20 anions, and up to as many empty ones that are spread over fewer than ten atoms. The optical permittivity is from r²SCAN in VASP.", "check_against_measurements": {"summary": "Barriers for holes were compared with 18 photoemission values from three groups, mostly of simple oxides on GaN. A change of insulator within one group's values was 0.63 eV off, against 1.03 eV for predicting no change, but among the metal oxides alone it was hardly better than predicting no change. Barriers for electrons failed the same check (1.6 eV off, no better than no change), and oxynitrides, the interface's own dipole and the other properties are unchecked.", "properties": {"barrier for holes": {"bar": "missed, with an error in a change of 0.63 eV, where 0.5 was allowed and predicting no change gives 1.03", "least_change_taken_as_resolved": "0.65 eV"}}, "failed": {"barrier for electrons": "an error in a change of 1.63 eV, against a bar of 0.50 and 1.60 for predicting no change"}}, "known_limit": "Against 12 measured cases on GaN and SiC, ten of this method's conduction edges were within about 0.8 eV, as often high as low. MgO's was about 3 eV too low, and that of an oxide of Al and Ti 1.5 eV too high. So a change in the barrier for electrons between insulators was no better than predicting none. Where our DFT code holds a lanthanide's 4f shell in the core, it uses pslibrary's PAW files with an added f projector. That projector was set by agreement with VASP, so a repeat in VASP isn't wholly independent.", "caveats": ["The learned potential treated Dy as Y. DFT has Dy with its 4f shell in the core, so the edges leave out any 4f levels.", "By our own rule, a cell is partly crystallised if its cations' strongest Bragg peak is over half a perfect crystal's. Glassy ones have 0.15 to 0.4 of it, and some lie between.", "The hybrid's gaps of these glasses can miss those of real films by about 2 eV either way. Silica's is 9.9 eV against a measured 8.9 (Afanas'ev and Stesmans, 2000), and MgO's barriers on GaN are 2.3 eV for holes and 0.1 for electrons, against a measured 1.2 and 2.8 (Supardan and colleagues, 2019)."], "quench_ps": 13.8, "partly_crystallised": false, "density_g_cm3": 5.425, "optical_permittivity_zz": 3.003, "gap_ev": {"r2scan": 4.866, "hse06": 5.926, "dielectric_dependent_pbe0": 7.452, "dielectric_dependent_pbe0_with_vibrations": 7.324}, "cations": {"Dy": {"anions_around": 6.85, "median_bond_angstrom": 2.333}, "Si": {"anions_around": 4.0, "median_bond_angstrom": 1.631}}, "largest_force_left_ev_angstrom": 0.309, "structure_from_learned_potential": {"lattice_angstrom": [[11.557, 0.0, 0.0], [0.0, 11.557, 0.0], [0.0, 0.0, 11.557]], "sites_fractional": [["Dy", 0.5976, 0.1583, 0.7336], ["O", 0.1255, 0.5874, 0.8941], ["O", 0.2313, 0.4014, 0.1711], ["Dy", 0.0848, 0.7666, 0.8578], ["O", 0.0441, 0.2627, 0.185], ["O", 0.6907, 0.0901, 0.3413], ["O", 0.7481, 0.9442, 0.9476], ["Si", 0.8135, 0.8024, 0.3194], ["O", 0.7526, 0.5417, 0.7588], ["O", 0.0736, 0.6506, 0.4893], ["O", 0.2906, 0.7917, 0.41], ["O", 0.9065, 0.3612, 0.8008], ["O", 0.6886, 0.2602, 0.8653], ["O", 0.3163, 0.0066, 0.0601], ["Si", 0.7608, 0.5499, 0.6217], ["Dy", 0.0971, 0.8938, 0.4542], ["Si", 0.4073, 0.7604, 0.5201], ["O", 0.7727, 0.0436, 0.7424], ["Dy", 0.1563, 0.5817, 0.0753], ["Si", 0.4232, 0.5431, 0.9172], ["O", 0.5621, 0.1191, 0.0924], ["Dy", 0.682, 0.5926, 0.9121], ["Dy", 0.2232, 0.5106, 0.4805], ["O", 0.2549, 0.612, 0.2645], ["Si", 0.5415, 0.8204, 0.3052], ["O", 0.7264, 0.6796, 0.581], ["O", 0.0661, 0.0076, 0.0145], ["O", 0.2753, 0.828, 0.9253], ["O", 0.671, 0.4635, 0.5609], ["Si", 0.0195, 0.6028, 0.6133], ["Si", 0.1451, 0.3098, 0.0983], ["O", 0.0915, 0.4067, 0.3997], ["O", 0.4557, 0.2704, 0.7526], ["O", 0.0955, 0.0274, 0.3252], ["Dy", 0.4453, 0.8352, 0.8101], ["Dy", 0.4447, 0.5452, 0.1868], ["O", 0.1124, 0.5015, 0.6454], ["Si", 0.2443, 0.7507, 0.2821], ["O", 0.3981, 0.6186, 0.5082], ["O", 0.5277, 0.4736, 0.9862], ["O", 0.4715, 0.144, 0.3838], ["Si", 0.6554, 0.7864, 0.6298], ["Dy", 0.5943, 0.3015, 0.0513], ["O", 0.9637, 0.5737, 0.1677], ["O", 0.6454, 0.1543, 0.5497], ["Dy", 0.8061, 0.0284, 0.522], ["Dy", 0.951, 0.5477, 0.372], ["Si", 0.3447, 0.8698, 0.0435], ["Si", 0.8123, 0.3235, 0.8933], ["O", 0.8368, 0.0457, 0.1625], ["Dy", 0.902, 0.384, 0.1216], ["O", 0.2196, 0.2229, 0.0259], ["O", 0.8864, 0.9004, 0.3879], ["Si", 0.9154, 0.6931, 0.1015], ["Si", 0.0185, 0.9821, 0.7239], ["Dy", 0.2116, 0.0843, 0.9058], ["O", 0.8964, 0.5357, 0.5711], ["Si", 0.2639, 0.9529, 0.6523], ["O", 0.682, 0.8469, 0.284], ["O", 0.2241, 0.2906, 0.7786], ["O", 0.4905, 0.9291, 0.2336], ["O", 0.3564, 0.4671, 0.8212], ["O", 0.3445, 0.3986, 0.6018], ["O", 0.3418, 0.5791, 0.0265], ["O", 0.6897, 0.8057, 0.771], ["O", 0.8188, 0.6744, 0.3635], ["O", 0.3367, 0.0087, 0.7571], ["O", 0.1102, 0.7936, 0.2833], ["O", 0.432, 0.3012, 0.1673], ["O", 0.6895, 0.9008, 0.5636], ["O", 0.265, 0.2183, 0.2974], ["O", 0.8791, 0.24, 0.9881], ["Si", 0.3435, 0.3503, 0.7373], ["O", 0.5152, 0.6958, 0.2499], ["O", 0.7463, 0.2567, 0.2008], ["Si", 0.8029, 0.1347, 0.264], ["Si", 0.5988, 0.1703, 0.4191], ["O", 0.0342, 0.7474, 0.0475], ["O", 0.5169, 0.7603, 0.6372], ["O", 0.8761, 0.8001, 0.188], ["O", 0.0729, 0.4052, 0.0216], ["O", 0.1431, 0.9071, 0.7196], ["O", 0.3776, 0.4281, 0.348], ["O", 0.8927, 0.1665, 0.3655], ["O", 0.2964, 0.8016, 0.1586], ["O", 0.2225, 0.0144, 0.5378], ["O", 0.504, 0.8243, 0.4382], ["O", 0.8263, 0.4227, 0.307], ["Dy", 0.4989, 0.4529, 0.5068], ["Dy", 0.6345, 0.9522, 0.1002], ["O", 0.6182, 0.4421, 0.2046], ["O", 0.5696, 0.9861, 0.8097], ["O", 0.3253, 0.8258, 0.6233], ["O", 0.7662, 0.4243, 0.9874], ["Dy", 0.4053, 0.0994, 0.2082], ["O", 0.4821, 0.855, 0.0084], ["Dy", 0.0238, 0.9367, 0.1808], ["Dy", 0.9078, 0.0595, 0.9349], ["Si", 0.3277, 0.3338, 0.2553], ["Dy", 0.0861, 0.418, 0.816], ["O", 0.9987, 0.6978, 0.7071], ["O", 0.6254, 0.3114, 0.3907], ["O", 0.9784, 0.9915, 0.5907], ["O", 0.045, 0.1013, 0.7933], ["Dy", 0.0839, 0.2123, 0.3648], ["O", 0.9471, 0.904, 0.8154], ["O", 0.811, 0.6698, 0.017], ["Si", 0.7052, 0.9418, 0.8138], ["Si", 0.7011, 0.3689, 0.287], ["O", 0.494, 0.6505, 0.8618]]}, "structure_after_r2scan": {"lattice_angstrom": [[11.332, -0.209, 0.558], [-0.209, 11.591, -0.027], [0.558, -0.027, 11.525]], "sites_fractional": [["Dy", 0.6031, 0.1978, 0.7227], ["O", 0.1505, 0.5986, 0.8711], ["O", 0.2285, 0.4059, 0.1557], ["Dy", 0.0424, 0.7471, 0.8575], ["O", 0.04, 0.2639, 0.1712], ["O", 0.666, 0.0883, 0.3208], ["O", 0.7208, 0.9884, 0.948], ["Si", 0.8033, 0.8087, 0.3147], ["O", 0.7106, 0.4564, 0.7235], ["O", 0.0377, 0.6811, 0.5084], ["O", 0.2503, 0.754, 0.3914], ["O", 0.932, 0.3362, 0.7622], ["O", 0.702, 0.2603, 0.8668], ["O", 0.2776, 0.9905, 0.126], ["Si", 0.742, 0.5282, 0.6064], ["Dy", 0.093, 0.8837, 0.4629], ["Si", 0.4315, 0.7278, 0.5655], ["O", 0.7664, 0.0652, 0.7212], ["Dy", 0.1845, 0.5853, 0.0509], ["Si", 0.4761, 0.5527, 0.9146], ["O", 0.5232, 0.1248, 0.1151], ["Dy", 0.7422, 0.5921, 0.8597], ["Dy", 0.213, 0.5628, 0.4482], ["O", 0.1454, 0.6094, 0.2614], ["Si", 0.524, 0.8106, 0.3224], ["O", 0.7406, 0.6635, 0.6573], ["O", 0.0556, 0.9988, 0.0224], ["O", 0.2751, 0.8604, 0.9394], ["O", 0.6552, 0.5101, 0.5069], ["Si", 0.9925, 0.5905, 0.6139], ["Si", 0.1504, 0.3125, 0.0795], ["O", 0.0878, 0.4266, 0.4001], ["O", 0.4515, 0.2561, 0.8537], ["O", 0.1226, 0.05, 0.3472], ["Dy", 0.4531, 0.849, 0.8305], ["Dy", 0.509, 0.539, 0.1638], ["O", 0.1108, 0.5168, 0.622], ["Si", 0.1965, 0.7412, 0.2678], ["O", 0.3928, 0.5968, 0.536], ["O", 0.5793, 0.4836, 0.9757], ["O", 0.449, 0.15, 0.4146], ["Si", 0.6733, 0.7824, 0.65], ["Dy", 0.546, 0.271, 0.0118], ["O", 0.9274, 0.5746, 0.1554], ["O", 0.6463, 0.1426, 0.5384], ["Dy", 0.8083, 0.0284, 0.5212], ["Dy", 0.9498, 0.5624, 0.353], ["Si", 0.329, 0.8737, 0.0668], ["Si", 0.8351, 0.3208, 0.871], ["O", 0.8319, 0.0496, 0.1506], ["Dy", 0.9008, 0.3893, 0.1022], ["O", 0.2257, 0.2186, 0.0113], ["O", 0.8804, 0.9156, 0.3672], ["Si", 0.9224, 0.6994, 0.092], ["Si", 0.0204, 0.9764, 0.7218], ["Dy", 0.2165, 0.0554, 0.9212], ["O", 0.8827, 0.5184, 0.5544], ["Si", 0.2684, 0.9199, 0.6475], ["O", 0.6679, 0.8471, 0.2913], ["O", 0.2521, 0.3286, 0.7619], ["O", 0.4624, 0.9182, 0.2672], ["O", 0.4181, 0.4793, 0.8134], ["O", 0.4712, 0.3273, 0.6449], ["O", 0.3782, 0.5754, 0.024], ["O", 0.6791, 0.8447, 0.7776], ["O", 0.8135, 0.6881, 0.3741], ["O", 0.3274, 0.9902, 0.7475], ["O", 0.0877, 0.8263, 0.2782], ["O", 0.4449, 0.3537, 0.1596], ["O", 0.7159, 0.8685, 0.5493], ["O", 0.2623, 0.2425, 0.2979], ["O", 0.892, 0.2438, 0.9711], ["Si", 0.3902, 0.3467, 0.7701], ["O", 0.5025, 0.6884, 0.2645], ["O", 0.7556, 0.2596, 0.1986], ["Si", 0.7937, 0.1363, 0.255], ["Si", 0.5858, 0.1647, 0.4195], ["O", 0.0591, 0.7357, 0.0479], ["O", 0.5325, 0.7432, 0.6571], ["O", 0.8668, 0.8019, 0.1767], ["O", 0.0877, 0.4097, 0.0043], ["O", 0.1278, 0.8783, 0.697], ["O", 0.3604, 0.455, 0.3413], ["O", 0.8852, 0.1504, 0.3538], ["O", 0.2837, 0.7601, 0.1478], ["O", 0.2575, 0.968, 0.5197], ["O", 0.4859, 0.8076, 0.4604], ["O", 0.852, 0.4021, 0.3203], ["Dy", 0.4887, 0.4346, 0.4916], ["Dy", 0.6083, 0.9753, 0.124], ["O", 0.6645, 0.4631, 0.2198], ["O", 0.5536, 0.0221, 0.8085], ["O", 0.3265, 0.7907, 0.6469], ["O", 0.8236, 0.4448, 0.9431], ["Dy", 0.3251, 0.0584, 0.3076], ["O", 0.4711, 0.876, 0.0251], ["Dy", 0.0173, 0.978, 0.2068], ["Dy", 0.9066, 0.0585, 0.9475], ["Si", 0.3239, 0.3591, 0.2439], ["Dy", 0.0993, 0.4299, 0.7951], ["O", 0.944, 0.6294, 0.7443], ["O", 0.6221, 0.3056, 0.3903], ["O", 0.9818, 0.9971, 0.5916], ["O", 0.0705, 0.0817, 0.7972], ["Dy", 0.0648, 0.2497, 0.3562], ["O", 0.9282, 0.9053, 0.8126], ["O", 0.8582, 0.6941, 0.9725], ["Si", 0.6899, 0.982, 0.8147], ["Si", 0.7193, 0.3681, 0.2935], ["O", 0.545, 0.6702, 0.8702]]}, "run_times": ["r²SCAN and HSE06 on the channel's crystal in our DFT code (4 atoms): 11 s on 16 vCPUs (Intel Xeon).", "melt, quench and vibrations of the glass with PET-MAD, 6 runs (110 atoms): 1,764 to 3,794 s each on 4 vCPUs (AMD EPYC).", "r²SCAN relaxation of the glass in our DFT code, 6 runs (110 atoms): 126 to 556 s each on 16 vCPUs (AMD EPYC, Intel Xeon).", "levels of the glass in our DFT code, once with HSE06 and twice with dielectric-dependent PBE0, 6 runs (110 atoms): 210 to 660 s each on 16 vCPUs (AMD EPYC, Intel Xeon).", "melt and quench of the insulator on the channel with PET-MAD, 10 runs (287 atoms): 1,273 to 1,642 s each on 16 vCPUs (AMD EPYC, Intel Xeon).", "r²SCAN relaxation of the stack in our DFT code, 10 runs (377 atoms): 651 to 1,443 s each on 16 vCPUs (Intel Xeon)."]}